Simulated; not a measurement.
{"formula": "HgZnO2", "space_group": "R-3m", "property": "dielectric response", "method": {"name": "r²SCAN perturbation theory, at 0 K", "program": "dft", "known_error": "In our tests against measurements, in r²SCAN, electronic permittivities of main-group and closed-shell compounds were typically 4% too high (65 crystals), and static ones under 20 were 4% off (85, mostly measured at room temperature)."}, "notes": ["In our tests on crystals that have gaps under 1.5 eV and no Pb or Bi, the electronic permittivity was up to 40% off.", "The indices and the reflectance, at normal incidence, hold well below the gap and above the vibrations, and the polarisability is by Clausius and Mossotti's relation. A single permittivity is a mean over directions, and the single index and the reflectance follow from the mean electronic permittivity. The principal indices are listed lowest first, and the birefringence is their spread.", "Tensors have x along a and y in the plane of a and b, and a Born tensor is that of the atom at its site's listed position, with a row for each direction of the field.", "The listed frequencies are harmonic, at Γ and transverse, with each degenerate set given once. Stability away from Γ wasn't calculated.", "The values leave out spin–orbit coupling.", "The remaining notes are on the crystal's structure and ground state.", "The gap of an oxide of Zn, Cd, In or tetravalent Sn in r²SCAN is often half the real one."], "caution": "Some of these results are doubtful; see the notes after them.", "structure": {"cell": {"a": 3.207, "c": 18.123}, "sites": [["Hg", "3a", 0, 0, 0], ["Zn", "3b", 0, 0, 0.5], ["O", "6c", 0, 0, 0.1095]], "relaxed_in": "r²SCAN", "starting_structure": "a calculated one from the Alexandria database"}, "values": {"static_permittivity": 11.1, "electronic_permittivity": 6.13, "ionic_permittivity": 4.98, "refractive_index": 2.48, "principal_refractive_indices": [2.344, 2.344, 2.719], "birefringence": 0.375, "reflectance_below_the_gap": 0.18, "electronic_polarisability_Å3_per_formula_unit": 8.1, "static_permittivity_tensor": [[10.1, 0, 0], [0, 10.1, 0], [0, 0, 13.1]], "electronic_permittivity_tensor": [[5.49, 0, 0], [0, 5.49, 0], [0, 0, 7.39]], "born_charges_e": [{"site": "Hg", "mean": 1.39, "tensor": [[0.59, 0, 0], [0, 0.59, 0], [0, 0, 2.98]]}, {"site": "Zn", "mean": 2.58, "tensor": [[2.4, 0, 0], [0, 2.4, 0], [0, 0, 2.94]]}, {"site": "O", "mean": -1.98, "tensor": [[-1.5, 0, 0], [0, -1.5, 0], [0, 0, -2.96]]}], "infrared_active_frequencies_cm-1": [95, 225, 285, 582], "permittivity_that_each_adds": [0.31, 0.91, 2.75, 1.01], "other_optical_frequencies_cm-1": [213, 658], "highest_polar_longitudinal_frequency_cm-1": 695}, "ground_state": {"method": "r²SCAN", "program": "dft", "energy_above_hull_meV_per_atom": 58, "magnetic_order": "none"}, "notes_on_the_results": {"notes": ["The k-mesh may be coarse for the vibrations. It wasn't refined further, since a small error in their forces would change the static permittivity by under 4%.", "The least direct gap is only 1.11 eV in r²SCAN, whose gaps are usually too narrow, so the electronic permittivity and the figures that follow from it may be too large. In our tests r²SCAN's ε∞ was 7% above measurement in GaAs, but 29% in Cu₂O, whose band edge has d states.", "Of the 4.98 that the ions add to the mean permittivity, 2.75 comes from the vibration at 285 cm⁻¹ (kinetic energy 82% O and 16% Zn), 1.01 from that at 582 cm⁻¹ (87% O and 13% Hg) and 0.91 from that at 225 cm⁻¹ (78% Zn and 20% Hg). The lowest vibration that adds 0.1 or more is at 95 cm⁻¹ (62% Zn and 31% Hg), and adds 0.31. The polar vibrations' mean frequency, weighted by what each adds and taken over inverse squares, is 236 cm⁻¹.", "The lowest optical vibration's kinetic energy is 62% Zn and 31% Hg, and the highest one's 100% O.", "The structure's symmetry forbids piezoelectricity."]}, "run_times": {"this_property": ["r²SCAN DFPT Γ-point phonons, permittivity and Born charges with their ground state (4 atoms, 400 k-points, further k-points of its own for the field's response): 67 s on 4 vCPUs (AMD EPYC)."]}}